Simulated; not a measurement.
{"formula": "K2Y(CO3)(PO4)", "space_group": "P2_1/m", "property": "orbital make-up of the electronic states", "method": {"name": "r²SCAN, with Löwdin's projections of the states", "program": "our DFT code", "known_error": "In our tests on 61 crystals, our DFT code and VASP agreed within 0.05 eV on a centre and 1 point on a share nine times in ten, but another choice of orbitals often changes a share by 10 to 60% of itself, and typically moves a centre by 0.1 eV, or by 0.3 for an early metal's d and 0.7 for a metal's p."}, "notes": ["Our DFT code projects the states on free atoms' orbitals, made orthogonal by Löwdin's method, and our own script averages over energy, so counts and shares are approximate.", "A shell's centre is the mean energy of the middle 80% of its filled states, over all its element's atoms, and its marks are the means around their 10% and 90% points. Its count includes its share of the bonds, so a formally empty shell has one too.", "What a shell has below the lowest energy that is counted, as in the 2s bands of N, O and F, is left out, so its count can be short.", "Energies are from the valence-band top, and states are counted down to −12 eV, or −17 for K 3p. A shell may have gaps between its marks, so its centre is a mean and needn't be a level. Weight in a distant band can pull a mark far out, and the centre too.", "The shares of the highest filled and the lowest empty state are means over any states that are degenerate with them. Those within 0.3 eV can differ, since a flatter band nearby can outweigh that state.", "The d shell of Y is wide enough to take in part of the neighbours' states, so its weight in the filled states can be too high.", "The remaining notes are on the crystal's structure and ground state.", "The gap in r²SCAN is typically 20 to 30% too narrow, by our tests."], "caution": "Some of these results are doubtful; see the notes after them.", "structure": {"cell": {"a": 5.632, "b": 7.079, "c": 10.014, "beta": 90.3}, "sites": [["K", "4f", 0.2575, 0.0194, 0.2159], ["Y", "2e", 0.2044, 0.25, 0.622], ["C", "2e", 0.2565, 0.25, 0.8935], ["P", "2e", 0.7107, 0.25, 0.4331], ["O", "2e", 0.0473, 0.25, 0.8375], ["O", "2e", 0.2894, 0.25, 0.0166], ["O", "2e", 0.4337, 0.25, 0.8083], ["O", "2e", 0.4352, 0.25, 0.4393], ["O", "2e", 0.8121, 0.25, 0.5776], ["O", "4f", 0.2034, 0.5707, 0.6389]], "relaxed_in": "r²SCAN", "starting_structure": "a calculated one from the Materials Project"}, "values": {"filled_shells": {"K 3p": {"electrons_per_atom": 6.0, "centre_eV": -11.6, "lower_mark_eV": -11.9, "upper_mark_eV": -11.4}, "Y 4d": {"electrons_per_atom": 1.1, "centre_eV": -3.53, "lower_mark_eV": -6.6, "upper_mark_eV": -1.0}, "C 2p": {"electrons_per_atom": 1.4, "centre_eV": -5.4, "lower_mark_eV": -5.8, "upper_mark_eV": -5.0}, "P 3p": {"electrons_per_atom": 1.1, "centre_eV": -5.19, "lower_mark_eV": -5.6, "upper_mark_eV": -3.6}, "O 2p": {"electrons_per_atom": 4.9, "centre_eV": -2.75, "lower_mark_eV": -6.1, "upper_mark_eV": -0.7}}, "shares_within_0.3_eV_of_the_valence_band_top_percent": {"O 2p": 95, "Y 4d": 3, "the rest": 2}, "shares_within_0.3_eV_of_the_conduction_band_bottom_percent": {"Y 4d": 2, "O 2p": 2, "the rest": 96}, "shares_of_the_highest_filled_state_percent": {"O 2p": 96, "Y 4d": 2, "the rest": 2}, "shares_of_the_lowest_empty_state_percent": {"Y 4d": 1, "the rest": 99}}, "ground_state": {"method": "r²SCAN", "program": "our DFT code", "energy_above_hull_meV_per_atom": 54, "magnetic_order": "none"}, "notes_on_the_results": {"notes": ["The highest energy at which K 3p holds most of the states is −11.36 eV, and the next band begins 3.40 eV above that.", "The rest of the states lies in shells that aren't named, such as most elements' outer s, or in no orbital, as between the atoms. At the conduction-band bottom it is so large that the named shells are a poor description. Most metals' empty p shells aren't projected on, so their neighbours' counts and shares take in part of that weight."]}, "run_times": {"this_property": ["Our DFT code, r²SCAN single point with density of states (24 atoms, 60 k-points, 480-point k-mesh for the density of states): 52 s on 16 vCPUs (Intel Xeon)."]}}